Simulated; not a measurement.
{"formula": "CuCl", "space_group": "F-43m", "property": "the elastic constants, and the bulk, shear and Young's moduli", "method": {"name": "small strains, starting from the crystal as relaxed in AM05", "program": "VASP 6.6.1", "run_in": "AM05", "as_run": ["VASP strained the relaxed crystal, in AM05."], "in_general": "The cell is strained slightly along each independent direction, its atoms are relaxed, and the elastic constants are read from the stresses, in the ground state's own method and magnetic order. The moduli are Hill's means for a dense polycrystal at 0 K. They say how a perfect crystal gives at first, and nothing of when it yields or breaks. Our DFT code, VASP or ABINIT gives the forces and stresses, and our own scripts fit the constants to them. Outside our DFT code they also relax the atoms, and they correct VASP's stress for its cutoff."}, "notes": ["VASP strained the relaxed crystal, in AM05."], "structure": {"cell": {"a": 5.324}, "sites": [["Cu", "4a", 0, 0, 0], ["Cl", "4c", 0.25, 0.25, 0.25]], "relaxed_in": "AM05", "starting_structure": "a measured one from the Crystallography Open Database"}, "values": {"bulk_modulus_in_GPa": 57, "shear_modulus_in_GPa": 13, "Young's_modulus_in_GPa": 35}, "notes_on_the_results": {"notes": ["Elastic constants in GPa (atoms relaxed under strains of about 1%): C₁₁ = 66.8, C₁₂ = 52.1, C₄₄ = 18.0.", "A polycrystal, by Hill's mean: bulk modulus 57.0 GPa, shear modulus 12.6 GPa, Young's modulus 35.1 GPa, Poisson's ratio 0.40."]}, "run_times": {"this_calculation": ["The learned potential PET-OMat, finite-difference Hessian to precondition DFT's relaxation, 2 runs (2 atoms): 11 s each on 4 vCPUs (AMD EPYC).", "VASP, AM05 relaxation in a fixed cell for the elastic constants, 2 runs (2 atoms, 11×11×11 k-mesh, 3 steps): 30 to 32 s each on 16 vCPUs (AMD EPYC).", "Together these used 18 vCPU-minutes."]}}